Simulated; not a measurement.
{"formula": "YFeSi3", "space_group": "Cmmm", "property": "magnetic ordering temperature, exchange couplings and magnons", "method": {"name": "r²SCAN linear response, with a classical Monte Carlo", "program": "The DFT code and UppASD 6.0.2"}, "notes": ["The spins are turned slightly, with all the electrons free to relax, and the energy is mapped on E = −Σ J e·e over pairs of unit vectors, so a positive J favours parallel spins.", "The model leaves out anisotropy, which can hold a collinear order against a small gain.", "The Curie–Weiss temperature is much rougher than an ordering temperature, and can have the wrong sign where couplings compete.", "A coupling's neighbours are the number of such pairs that an atom of its first site has, on average.", "The remaining notes are on the crystal's structure and ground state.", "r²SCAN puts the magnetic metals Cr, Fe and Co too low in energy beside many of their compounds, so one that has been made can seem unstable, most of all where that element is among its competing phases.", "r²SCAN can give a metal moments that are too large, or that the real one lacks, and can choose the wrong order."], "caution": "Some of these results are doubtful; see the notes after them.", "values": {"neel_temperature_K": null, "mean_field_temperature_K": null, "curie_weiss_temperature_K": -14, "model_keeps_the_order": false, "magnon_bandwidth_meV": null, "mean_spins_with_what_they_induce_μB": {"Fe": 1.35}, "chief_couplings": [{"pair": "Fe–Fe", "distance_Å": 3.98, "neighbours": 2, "spins": "parallel", "J_meV": -1.3}, {"pair": "Fe–Fe", "distance_Å": 4.01, "neighbours": 2, "spins": "opposed", "J_meV": 6.5}, {"pair": "Fe–Fe", "distance_Å": 4.51, "neighbours": 1, "spins": "opposed", "J_meV": -20.7}, {"pair": "Fe–Fe", "distance_Å": 5.65, "neighbours": 4, "spins": "opposed", "J_meV": -3.8}, {"pair": "Fe–Fe", "distance_Å": 6.02, "neighbours": 2, "spins": "opposed", "J_meV": -10.1}, {"pair": "Fe–Fe", "distance_Å": 6.32, "neighbours": 2, "spins": "parallel", "J_meV": 3.4}, {"pair": "Fe–Fe", "distance_Å": 7.96, "neighbours": 2, "spins": "parallel", "J_meV": 3.6}]}, "structure": {"cell": {"a": 3.979, "b": 21.011, "c": 4.012}, "sites": [["Y", "4i", 0, 0.1695, 0], ["Fe", "4j", 0, 0.3926, 0.5], ["Si", "4i", 0, 0.4429, 0], ["Si", "4j", 0, 0.0573, 0.5], ["Si", "4j", 0, 0.2846, 0.5]], "relaxed_in": "r²SCAN", "starting_structure": "a calculated one from the Open Quantum Materials Database"}, "ground_state": {"method": "r²SCAN", "program": "dft", "energy_above_hull_meV_per_atom": 80, "magnetic_order": "antiferromagnetic"}, "notes_on_the_results": {"notes": ["With all its spins parallel, the crystal lies 9.0 meV per spin above this order in r²SCAN, which is far less than in the model. So its spins don't follow the model, and none of these values can be relied on.", "In this calculation it is a metal.", "All of one atom's couplings add up to: Fe +56.5 meV. In such a sum each counts as positive where it favours this order. The model fades them out between 12 and 24 Å, and each sum is of the faded ones, though the chief couplings are given whole. In the model, parallel spins lie 30 meV per spin above this order, with the structure held.", "Cooled in UppASD, the model ends in a spiral or canted state, 3.1 meV per spin below this order. That gain is 9.9% of the cooled state's energy. In that state the Fe–Fe pairs at 4.01 Å that are opposed in this order have a mean cosine of +1.00, and the Fe–Fe pairs at 5.65 Å that are opposed in this order have a mean cosine of +0.62.", "In a classical Monte Carlo (UppASD) the cooled state orders at 170 K, against 236 K in mean field. Since that state isn't the collinear order that was calculated, neither of its temperatures is given as a value. Couplings from small turns may not hold so far from the calculated order, so they suggest only that turning some spins would lower it.", "The response is on a k-mesh of 400 points, with a smearing of 0.1 eV.", "A metal's distant couplings converge slowly. In our test on 142 metals of up to 16 atoms, by the force theorem, a k-mesh 1.5 times as fine, with the couplings faded out by 36 Å, changed the mean-field temperature by a median 1%. It changed those stiffnesses and magnon speeds that we would give as values by a median 3%, and one in ten by over 14%, and it reversed the order's stability against small turns in 9 of the metals.", "The remaining notes are on the crystal's structure and ground state.", "Another structure of this formula, one from Alexandria in space group I4mm, lies 28 meV per atom below the crystal.", "Against the structure on which the magnetic orders were first compared, the lowest one's relaxation strains the crystal by up to 1.1%."]}, "run_times": {"this_property": ["r²SCAN single point (20 atoms, 48 k-points, spin-polarised, light settings): 28 s on 4 vCPUs (Intel Xeon).", "r²SCAN single point with exchange couplings (20 atoms, 400 k-points, spin-polarised): 14 min on 16 vCPUs (Intel Xeon).", "UppASD, classical Heisenberg Monte Carlo temperature scan with the model's ground state (4 spins and 1,384 couplings per cell, supercells of some thousands of spins): 7.5 min on 2 vCPUs (AMD EPYC).", "Together these used 4.1 vCPU-hours."]}}